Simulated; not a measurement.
{"formula": "Nb2Rh4Zn3", "space_group": "C2/m", "property": "pair of antisites", "of": {"defect": "Rh and Zn on each other's sites", "charge": 0}, "method": {"name": "r²SCAN supercell, relaxed in a fixed cell", "program": "dft", "known_error": "It wasn't checked against measurement; in our tests larger cells changed it by up to 0.52 eV, and may change it by more where the two atoms aren't neighbours or leave their sites."}, "notes": ["Two nearby atoms of unlike elements, from among Nb, Rh and Zn, were exchanged in a supercell of 72 atoms that repeats every 10.3 Å, and all atoms were relaxed in the fixed cell.", "An element's sites are numbered in the order in which the structure lists them."], "values": {"energy_to_exchange_two_nearby_atoms_eV": 0.4}, "structure": {"cell": {"a": 8.266, "b": 3.946, "c": 8.19, "beta": 102.52}, "sites": [["Nb", "4i", 0.3277, 0, 0.7803], ["Rh", "4i", 0.0126, 0, 0.332], ["Rh", "4i", 0.3378, 0, 0.1094], ["Zn", "2a", 0, 0, 0], ["Zn", "4i", 0.3433, 0, 0.4435]], "relaxed_in": "r²SCAN", "starting_structure": "a calculated one from the Alexandria database"}, "ground_state": {"method": "r²SCAN", "program": "dft", "energy_above_hull_meV_per_atom": 55, "magnetic_order": "none"}, "notes_on_the_results": {"notes": ["The cheapest pair is Rh1–Zn2 (2.69 Å), whose exchange takes 0.40 eV.", "The mean distance to the atoms that were nearest to each site goes from 2.74 to 2.73 Å with Zn on Rh1's site (3 Nb, 4 Rh and 5 Zn, which end at 2.52 to 2.89 Å) and from 2.75 to 2.77 Å with Rh on Zn2's site (3 Nb, 4 Zn and 5 Rh, which end at 2.52 to 2.97 Å).", "A learned potential (PET-OMat) gave DFT its first guesses, and found no other low minimum by pushing the atoms around this pair, leaving aside any in which it goes back. Also relaxed: Rh1–Zn2 (2.78 Å), 0.36 eV higher; Rh2–Zn2 (2.73 Å), 0.45 eV higher; Nb–Zn2 (2.79 Å), 0.72 eV higher; Nb–Zn2 (2.85 Å), 0.82 eV higher; Rh2–Zn1 (2.65 Å), 0.86 eV higher; Rh1–Zn1 (2.70 Å), 0.88 eV higher. That comparison is only on the relaxation's coarser k-points. Further pairs were relaxed only with that potential, which puts Rh2–Zn1 (2.74 Å), Nb–Zn1 (2.84 Å), Nb–Rh1 (2.65 Å) and 4 more higher, though it can misrank them."]}, "run_times": {"this_property": ["The learned potential PET-OMat, relaxations of a supercell with an antisite pair (72 atoms, 14 defect positions): 32 s on 16 vCPUs (AMD EPYC).", "r²SCAN relaxation in a fixed cell, 8 runs (72 atoms, 24 k-points): from 58 s (4 steps) to 2.2 min (5 steps) on 16 vCPUs, summing to 12 min.", "r²SCAN single point, 16 runs: from 11 s (9 atoms, 1,152 k-points) to 8.3 min (72 atoms, 24 k-points, spin-polarised) on 16 vCPUs, summing to 51 min.", "r²SCAN single point (9 atoms, 192 k-points): 39 s on 4 vCPUs (Intel Xeon).", "Together these used 17 vCPU-hours.", "Its runs, timed or not, include those on the perfect crystal."]}}